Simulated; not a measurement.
{"material": "amorphous SiO₂/largely crystalline HfO₂ with an oxide layer of 75% Dy and 25% B", "family": "dipole layers between amorphous silica and largely crystalline hafnia", "design": {"dopant": "Dy", "codopant": "B", "share": 25}, "added_cations_1e14_per_cm2": {"B": 1.81, "Dy": 5.44}, "method": "Learned potentials made this structure. NEP89 quenched the two films, and PET-MAD relaxed them, and then, with every mass set to 25 u, melted the middle of the stack at 5000 K, held it at 3200 K for 4.5 ps, cooled it to 1400 K in 9 ps and then to 100 K, and relaxed it. r²SCAN in our DFT code at 500 eV (PAW, Γ point, dipole correction) then relaxed it for up to 12 steps, towards 0.12 eV/Å. Atoms tagged 0 stayed where the potentials put them, and those tagged 2 moved as one body. The undoped stacks' and crystalline oxides' values were calculated beforehand in our DFT code, with the same PAW files. A threshold shift is the vacuum step of a blank, which is the same stack with a layer of HfO₂, less this stack's. The learned potential is poor for open 4f shells, so it melted Y in place of Dy, and only the DFT relaxation tells the two apart. There Dy is trivalent, with its 4f electrons held in the core, so their levels are left out of the gap.", "check_against_measurements": "This method missed its check: for six elements, differences between mean shifts were 0.32 V off, where 0.25 was allowed and predicting no change gives 0.44. That supports a large change's direction, and not its size. The other quantities are unchecked. No measured shift was compared for B. Measured with Dy alone, in other stacks: about −0.25 V from a 1 nm cap, of which an unknown share reached the interface (Van Elshocht et al., Journal of Vacuum Science and Technology B 27, 209, 2009).", "limits": "There is no silicon channel, gate metal or fixed charge, and the layer was put at the interface by hand. The potentials have no explicit long-range electrostatics. PET-MAD's energies favour large dipoles more than r²SCAN's do, so it probably exaggerates differences between layers. The slab's free faces can set its gap. The melt's height is fixed by an assumed volume for each oxide, which the added thickness mostly repeats.", "note": "This is one small glass. Its step scatters from glass to glass by 0.6 to 1.2 V, depending on the layer, so only the mean of many is a prediction. A state's shares are as our DFT code divides it among the atoms, and another division would give other shares.", "caution": "Some of these results are doubtful; see the notes after them.", "zero_of_the_shifts": "The blank only adds HfO₂ to HfO₂, which should shift nothing, yet its vacuum step lies 0.26 ± 0.05 V from that of the stack with no layer, for an unknown cause. So the zero of these shifts is unsure by about that much, and those from the blank were mostly more negative than the measured ones. This layer's mean shift is negative from the blank and positive from the stack with no layer, so the calculation doesn't show which way it moves a threshold.", "threshold_shift_of_all_cells_V": {"mean": -0.259, "standard_error": 0.069, "cells": 128, "mean_from_the_stack_with_no_layer": 0.006}, "r2SCAN": {"vacuum_step_hafnia_less_silica_eV": -2.74, "slab_gap_eV": 2.988, "highest_filled_state_shares": {"O": 0.94, "Si": 0.04, "Hf": 0.0, "Dy": 0.02, "B": 0.0}, "lowest_empty_state_shares": {"O": 0.4, "Si": 0.0, "Hf": 0.6, "Dy": 0.0, "B": 0.0}, "threshold_shift_V": 0.812, "largest_force_left_eV_per_angstrom": 0.084, "dopants": {"B": {"effective_coordination_number": 2.98, "oxygen_bond_angstrom": 1.369, "share_of_its_oxygens_on_Si": 0.2, "share_of_its_oxygens_on_Hf": 0.4}, "Dy": {"effective_coordination_number": 4.98, "oxygen_bond_angstrom": 2.253, "share_of_its_oxygens_on_Si": 0.58, "share_of_its_oxygens_on_Hf": 0.5}}, "Si_O_Si_bridges": 40, "oxygens_on_one_Si": 16, "O_O_bonds": 0}, "structure_from_the_learned_potentials": {"cell_angstrom": [10.5, 10.5, 29.0], "elements": "O O O O Si O O Si Si Si O O Si O O O O Si Si O O O O O Si Si O Si O O O O O Si Si Si O Si Si Si Si O O O O O O Si O O O O O O O O O O Si Si Si O O Si O O Si O O O Si O O O O O Hf O O Hf O O O O Hf O O O O O O O Hf O Hf O Hf O O Hf O O Hf Hf Hf Hf O Hf Hf O O Hf O O Hf O O O O O O Hf Hf O Hf O O O O O Hf Hf Hf O O Hf O Hf O O Hf O O O Dy Dy B O O O B O O O Dy O O O O O Dy O Dy Dy", "tags": "10110100000110001001000101100101011111111000110110010101111011101001000121111222212212211111221112221112111221121212212121112112121222221221122211111111111111111111", "positions_angstrom": [[0.552, 4.97, 10.37], [8.428, 9.501, 7.392], [1.327, 2.616, 9.494], [4.596, 4.62, 12.676], [6.46, 1.243, 5.915], [1.7, 6.663, 14.855], [7.334, 5.438, 5.632], [0.918, 10.482, 6.429], [5.293, 10.36, 8.16], [8.407, 6.592, 6.09], [3.147, 2.494, 5.998], [9.505, 7.76, 11.843], [6.184, 7.62, 12.231], [2.041, 4.934, 5.968], [6.105, 4.55, 7.882], [6.341, 0.931, 7.508], [5.223, 10.29, 9.761], [0.314, 2.493, 8.242], [7.405, 8.448, 8.087], [1.969, 10.01, 10.237], [0.814, 1.424, 7.152], [8.409, 8.034, 5.26], [5.873, 8.886, 7.698], [4.486, 5.166, 10.097], [0.693, 5.272, 6.836], [5.246, 10.251, 11.378], [5.504, 1.314, 11.83], [3.574, 0.929, 6.043], [9.287, 2.164, 8.635], [5.399, 2.724, 9.607], [3.861, 0.274, 7.519], [2.083, 1.052, 12.492], [2.281, 0.068, 5.531], [0.753, 9.441, 9.314], [3.989, 5.703, 11.585], [8.519, 7.358, 10.667], [6.227, 4.106, 15.181], [0.325, 6.313, 9.464], [9.219, 1.373, 10.063], [1.287, 6.353, 16.342], [2.274, 10.077, 11.847], [7.872, 6.982, 7.583], [10.147, 10.115, 5.481], [5.003, 0.852, 5.245], [6.346, 9.212, 12.007], [0.704, 7.883, 9.808], [0.218, 3.897, 7.501], [6.428, 2.272, 10.806], [2.477, 6.167, 11.792], [9.927, 5.966, 6.065], [1.153, 6.205, 8.064], [7.252, 6.628, 11.482], [7.592, 0.254, 5.255], [4.759, 7.144, 11.754], [3.555, 4.084, 8.009], [7.645, 1.225, 10.403], [7.04, 3.543, 11.496], [0.845, 4.796, 16.724], [0.789, 3.401, 10.843], [6.264, 4.364, 6.25], [9.565, 3.825, 14.53], [9.997, 10.433, 9.792], [9.206, 6.337, 9.602], [4.898, 4.13, 8.922], [9.97, 2.39, 11.152], [6.743, 2.852, 5.8], [3.355, 4.049, 6.383], [1.757, 3.555, 12.075], [0.94, 9.397, 7.633], [4.732, 4.597, 5.695], [8.635, 9.6, 5.782], [7.713, 8.438, 9.692], [4.632, 9.626, 21.939], [8.829, 9.605, 18.179], [0.838, 0.687, 19.516], [8.71, 4.08, 19.978], [1.655, 2.812, 16.294], [7.401, 0.88, 23.699], [2.103, 9.624, 21.733], [0.861, 2.627, 23.322], [7.4, 7.882, 23.711], [8.562, 0.934, 20.104], [7.4, 4.375, 23.705], [4.957, 4.38, 23.748], [4.575, 1.021, 18.103], [4.957, 7.874, 23.75], [4.636, 2.629, 21.934], [8.451, 7.891, 20.159], [5.711, 2.621, 17.388], [6.082, 4.269, 19.908], [2.775, 4.413, 19.961], [3.263, 9.875, 18.025], [6.106, 2.627, 23.328], [9.879, 9.626, 21.942], [7.351, 2.661, 15.98], [2.523, 1.404, 15.108], [7.154, 2.686, 19.651], [4.958, 0.879, 23.75], [7.352, 6.135, 21.75], [6.104, 9.626, 23.331], [3.016, 2.394, 17.884], [0.164, 5.835, 19.119], [9.807, 0.974, 18.232], [0.855, 6.127, 23.324], [2.015, 2.532, 19.632], [9.63, 7.646, 18.452], [6.056, 0.823, 19.457], [3.517, 7.877, 22.219], [6.1, 6.128, 23.331], [0.436, 2.906, 18.398], [5.268, 7.06, 15.853], [8.764, 7.878, 22.233], [9.496, 5.16, 13.649], [7.35, 9.628, 21.746], [6.696, 6.156, 19.555], [4.634, 6.129, 21.931], [10.213, 4.381, 23.752], [0.205, 1.001, 16.49], [2.154, 7.88, 23.697], [1.361, 9.183, 12.876], [9.88, 6.13, 21.938], [2.061, 6.273, 19.532], [7.364, 9.671, 19.674], [0.821, 8.233, 19.351], [3.52, 4.378, 22.216], [6.066, 8.225, 19.252], [8.288, 2.87, 14.106], [2.107, 2.629, 21.733], [3.293, 7.863, 20.044], [2.154, 4.374, 23.69], [2.164, 9.654, 19.648], [3.522, 0.877, 22.216], [8.768, 4.379, 22.231], [10.214, 0.878, 23.751], [9.883, 2.631, 21.938], [0.859, 9.624, 23.323], [8.179, 6.082, 18.165], [8.771, 0.878, 22.228], [2.154, 0.875, 23.687], [8.997, 4.035, 16.121], [9.571, 4.443, 18.095], [2.104, 6.133, 21.738], [10.211, 7.875, 23.755], [7.356, 2.633, 21.744], [7.077, 4.749, 13.152], [0.795, 6.879, 12.864], [6.473, 10.079, 15.925], [7.19, 0.694, 15.665], [3.858, 9.749, 11.989], [0.002, 7.292, 16.727], [6.077, 7.701, 14.993], [6.433, 7.093, 13.782], [3.103, 3.907, 15.434], [5.54, 10.056, 16.949], [4.496, 8.018, 17.71], [3.382, 0.988, 20.064], [5.137, 6.005, 18.329], [6.654, 8.94, 15.174], [8.339, 2.462, 17.917], [2.523, 6.613, 17.5], [3.236, 2.897, 13.355], [0.419, 2.922, 14.571], [0.829, 0.552, 14.227], [4.726, 4.748, 16.549]]}, "structure_after_r2SCAN": {"cell_angstrom": [10.5, 10.5, 29.0], "elements": "O O O O Si O O Si Si Si O O Si O O O O Si Si O O O O O Si Si O Si O O O O O Si Si Si O Si Si Si Si O O O O O O Si O O O O O O O O O O Si Si Si O O Si O O Si O O O Si O O O O O Hf O O Hf O O O O Hf O O O O O O O Hf O Hf O Hf O O Hf O O Hf Hf Hf Hf O Hf Hf O O Hf O O Hf O O O O O O Hf Hf O Hf O O O O O Hf Hf Hf O O Hf O Hf O O Hf O O O Dy Dy B O O O B O O O Dy O O O O O Dy O Dy Dy", "tags": "10110100000110001001000101100101011111111000110110010101111011101001000121111222212212211111221112221112111221121212212121112112121222221221122211111111111111111111", "positions_angstrom": [[0.483, 4.981, 10.371], [8.428, 9.501, 7.392], [1.318, 2.637, 9.503], [4.588, 4.743, 12.582], [6.46, 1.243, 5.915], [1.751, 6.684, 14.608], [7.334, 5.438, 5.632], [0.918, 10.482, 6.429], [5.293, 10.36, 8.16], [8.407, 6.592, 6.09], [3.147, 2.494, 5.998], [9.438, 7.878, 11.818], [6.179, 7.712, 12.138], [2.041, 4.934, 5.968], [6.105, 4.55, 7.882], [6.341, 0.931, 7.508], [5.216, 10.338, 9.764], [0.314, 2.493, 8.242], [7.405, 8.448, 8.087], [2.048, 9.982, 10.137], [0.814, 1.424, 7.152], [8.409, 8.034, 5.26], [5.873, 8.886, 7.698], [4.533, 5.229, 10.04], [0.693, 5.272, 6.836], [5.247, 10.333, 11.37], [5.5, 1.402, 11.827], [3.574, 0.929, 6.043], [9.287, 2.164, 8.635], [5.353, 2.71, 9.593], [3.861, 0.274, 7.519], [2.052, 1.134, 12.273], [2.281, 0.068, 5.531], [0.766, 9.438, 9.294], [3.987, 5.811, 11.474], [8.508, 7.419, 10.627], [6.142, 4.239, 15.006], [0.318, 6.323, 9.451], [9.227, 1.371, 10.059], [1.3, 6.44, 16.09], [2.294, 10.129, 11.738], [7.872, 6.982, 7.583], [10.147, 10.115, 5.481], [5.003, 0.852, 5.245], [6.358, 9.305, 11.985], [0.699, 7.888, 9.83], [0.218, 3.897, 7.501], [6.442, 2.302, 10.75], [2.469, 6.263, 11.584], [9.927, 5.966, 6.065], [1.153, 6.205, 8.064], [7.225, 6.683, 11.407], [7.592, 0.254, 5.255], [4.752, 7.257, 11.653], [3.555, 4.084, 8.009], [7.649, 1.229, 10.407], [7.047, 3.613, 11.355], [0.829, 4.902, 16.492], [0.769, 3.423, 10.842], [6.264, 4.364, 6.25], [9.498, 3.946, 14.304], [10.032, 10.44, 9.822], [9.201, 6.387, 9.586], [4.898, 4.13, 8.922], [9.973, 2.38, 11.171], [6.743, 2.852, 5.8], [3.355, 4.049, 6.383], [1.746, 3.64, 12.065], [0.94, 9.397, 7.633], [4.732, 4.597, 5.695], [8.635, 9.6, 5.782], [7.7, 8.495, 9.681], [4.629, 9.785, 21.653], [8.781, 9.751, 17.882], [0.811, 0.826, 19.247], [8.638, 4.281, 19.702], [1.638, 2.918, 16.011], [7.398, 1.039, 23.413], [2.1, 9.783, 21.447], [0.858, 2.785, 23.035], [7.398, 8.041, 23.424], [8.538, 1.08, 19.824], [7.398, 4.534, 23.419], [4.955, 4.539, 23.461], [4.549, 1.162, 17.92], [4.954, 8.033, 23.464], [4.634, 2.787, 21.648], [8.489, 8.072, 19.884], [5.697, 2.779, 17.286], [6.035, 4.414, 19.73], [2.73, 4.557, 19.672], [3.234, 10.027, 17.755], [6.103, 2.786, 23.042], [9.876, 9.785, 21.656], [7.28, 2.82, 15.781], [2.47, 1.504, 14.848], [7.082, 2.838, 19.368], [4.956, 1.038, 23.464], [7.349, 6.294, 21.464], [6.102, 9.785, 23.045], [2.967, 2.496, 17.618], [0.137, 5.989, 18.853], [9.777, 1.128, 17.966], [0.853, 6.286, 23.038], [1.97, 2.678, 19.344], [9.61, 7.812, 18.146], [6.012, 0.966, 19.297], [3.515, 8.035, 21.933], [6.098, 6.286, 23.045], [0.373, 3.04, 18.161], [5.178, 7.232, 15.68], [8.762, 8.037, 21.946], [9.474, 5.266, 13.415], [7.348, 9.787, 21.46], [6.721, 6.262, 19.306], [4.632, 6.288, 21.645], [10.21, 4.539, 23.466], [0.176, 1.064, 16.25], [2.151, 8.039, 23.411], [1.34, 9.268, 12.754], [9.878, 6.289, 21.652], [2.022, 6.415, 19.263], [7.333, 9.817, 19.386], [0.808, 8.375, 19.052], [3.518, 4.537, 21.93], [6.055, 8.313, 19.119], [8.193, 3.014, 13.915], [2.105, 2.788, 21.447], [3.278, 8.016, 19.752], [2.151, 4.532, 23.404], [2.125, 9.799, 19.364], [3.52, 1.036, 21.93], [8.766, 4.538, 21.945], [10.211, 1.037, 23.464], [9.881, 2.789, 21.652], [0.856, 9.783, 23.037], [8.173, 6.26, 17.87], [8.768, 1.037, 21.942], [2.151, 1.034, 23.401], [8.929, 4.22, 15.88], [9.546, 4.606, 17.823], [2.102, 6.292, 21.451], [10.209, 8.034, 23.468], [7.353, 2.791, 21.458], [7.013, 4.862, 12.98], [0.78, 6.956, 12.673], [6.456, 10.206, 15.784], [7.073, 0.86, 15.458], [3.868, 9.843, 12.015], [0.036, 7.413, 16.458], [6.042, 7.837, 14.849], [6.426, 7.184, 13.684], [3.079, 3.971, 15.171], [5.63, 10.15, 16.902], [4.492, 8.158, 17.573], [3.362, 1.139, 19.793], [5.159, 6.123, 18.1], [6.628, 9.073, 15.027], [8.313, 2.62, 17.661], [2.544, 6.688, 17.244], [3.338, 2.894, 13.141], [0.298, 2.991, 14.397], [0.737, 0.686, 13.965], [4.622, 4.992, 16.269]]}, "notes_on_the_results": {"known_limit": "Where our DFT code holds a lanthanide's 4f shell in the core, it uses pslibrary's PAW files with an added f projector. That projector was set by agreement with VASP, so a repeat in VASP isn't wholly independent. "}, "run_times": ["melt and quench of 2 cells with the learned potential PET-MAD, 64 runs (164 atoms): 3,274 to 5,510 s each on 4 vCPUs (AMD EPYC).", "r²SCAN relaxation in our DFT code, 128 runs (164 atoms): 138 to 979 s each on 16 vCPUs (AMD EPYC, Intel Xeon).", "HSE06 single point in our DFT code, 4 runs (164 atoms): 504 to 807 s each on 16 vCPUs (AMD EPYC)."]}